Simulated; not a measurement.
{"formula": "SbOF", "space_group": "Pnma", "property": "Seebeck coefficient against doping and temperature", "of": {"carriers": "electrons"}, "method": {"name": "Boltzmann equation at a constant relaxation time, on r²SCAN's bands with spin–orbit coupling and without rVV10", "program": "The DFT code and BoltzTraP2 26.3.1", "known_error": "In our only tests with gaps over 1 eV in r²SCAN, on three oxides and TiCoSb, whose gaps reach 2.2 eV, it fell short of all 14 measured coefficients, typically by a third. Our checks add no k-points between the lines that a note describes, so a value can occasionally be off by several times what they show, above all where many bands cross near an edge, as in a supercell."}, "notes": ["Each mass is that of one parabolic band with as many electrons and the same conductivity or Seebeck coefficient.", "The values without an axis are for grains of all orientations side by side.", "While one sign of carrier conducts, the coefficient depends on how the relaxation time changes with energy, and not on its length. The second set of values has scattering in proportion to the density of states, which in doped crystals missed measurements by more, nearly always falling short, and sometimes had the wrong sign.", "Doping only moves the Fermi level in the static crystal's bands, which is crude at 10²¹ per cm³. Phonon drag and polarons are left out, and whether the crystal can be so doped or so heated isn't calculated.", "The remaining notes are on the crystal's structure and ground state.", "The gap in r²SCAN+rVV10 is typically 20 to 30% too narrow, by our tests."], "caution": "Some of these results are doubtful; see the notes after them.", "values": {"net_doping_per_cm3": [1e+18, 1e+19, 1e+20, 1e+21], "seebeck_coefficient_microvolt_per_K": {"300 K": [-544, -347, -164, -50], "600 K": [-641, -443, -252, -102], "900 K": [-704, -506, -311, -144]}, "seebeck_coefficient_with_scattering_by_density_of_states_microvolt_per_K": {"300 K": [-497, -301, -124, -21], "600 K": [-586, -388, -198, -45], "900 K": [-637, -439, -244, -74]}, "seebeck_coefficient_by_axis_microvolt_per_K": {"a": {"300 K": [-549, -352, -168, -51], "600 K": [-645, -447, -254, -106], "900 K": [-708, -510, -316, -149]}, "b": {"300 K": [-536, -340, -159, -48], "600 K": [-636, -438, -247, -94], "900 K": [-696, -498, -303, -133]}, "c": {"300 K": [-550, -353, -168, -51], "600 K": [-646, -448, -256, -108], "900 K": [-711, -513, -319, -153]}}, "conductivity_over_relaxation_time_1e18_per_ohm_m_s": {"300 K": [0.03, 0.3, 2.9, 26], "600 K": [0.028, 0.28, 2.8, 26], "900 K": [0.027, 0.27, 2.6, 24]}, "conductivity_over_relaxation_time_by_axis_1e18_per_ohm_m_s": {"a": {"300 K": [0.037, 0.37, 3.6, 34], "600 K": [0.035, 0.35, 3.5, 33], "900 K": [0.034, 0.34, 3.4, 32]}, "b": {"300 K": [0.038, 0.38, 3.5, 31], "600 K": [0.034, 0.34, 3.3, 29], "900 K": [0.031, 0.31, 3.0, 27]}, "c": {"300 K": [0.016, 0.16, 1.5, 15], "600 K": [0.015, 0.15, 1.5, 14], "900 K": [0.015, 0.15, 1.5, 14]}}, "fermi_level_above_the_conduction_band_bottom_eV": {"300 K": [-0.1, -0.04, 0.04, 0.22], "600 K": [-0.25, -0.13, 0.0, 0.21], "900 K": [-0.43, -0.26, -0.07, 0.18]}, "conductivity_mass_in_electron_masses": {"300 K": [0.94, 0.94, 0.97, 1.1], "600 K": [1.0, 1.0, 1.0, 1.1], "900 K": [1.1, 1.1, 1.1, 1.2]}, "seebeck_mass_in_electron_masses": {"300 K": [1.5, 1.5, 1.5, 1.7], "600 K": [1.6, 1.6, 1.6, 1.8], "900 K": [1.7, 1.7, 1.7, 1.9]}, "highest_power_factor_over_relaxation_time_1e10_W_per_m_K2_s": {"300 K": 8.1, "600 K": 27, "900 K": 51}, "doping_at_that_power_factor_per_cm3": {"300 K": 2e+20, "600 K": 1e+21, "900 K": 1e+21}, "seebeck_coefficient_at_that_power_factor_microvolt_per_K": {"300 K": -122, "600 K": -102, "900 K": -144}, "gap_of_these_bands_eV": 3.53}, "structure": {"cell": {"a": 8.861, "b": 4.074, "c": 5.36}, "sites": [["Sb", "4c", 0.0718, 0.25, 0.2188], ["O", "4c", 0.4426, 0.25, 0.5891], ["F", "4c", 0.2666, 0.25, 0.0428]], "relaxed_in": "r²SCAN+rVV10", "starting_structure": "a measured one from the Crystallography Open Database"}, "ground_state": {"method": "r²SCAN+rVV10", "program": "dft", "energy_above_hull_meV_per_atom": 0, "magnetic_order": "none"}, "notes_on_the_results": {"notes": ["The bands have a gap of 3.53 eV, against a gap of 3.56 eV without spin–orbit coupling.", "Within 0.3 eV of their bottom, the conduction bands have minima at a point near k = (0, 0.44, 0) (2 valleys). Here k is in the reciprocal axes of the conventional cell. Valleys with a barrier of under 15 meV between them count as one. Where two bands cross, the interpolation can make the crossing look like a valley.", "The sums count the calculated bands' states within 1.2 eV of the band edges, with BoltzTraP2's limit on the Fermi function's argument (fd._FD_XMAX) set to 60. For the second set, our script finds the mean squared velocity at each energy in bins of 0.005 meV, on up to eight randomly shifted k-meshes.", "BoltzTraP2 interpolated the bands from 646 k-points that symmetry leaves distinct, and misses further points near the edges by about 1 meV. The crystal's lattice planes lie up to 8.9 Å apart, so each k-point near a band edge was put on a line of 12 across the zone, at right angles to those planes. As a check, the sums were repeated with lines of half as many, and with a Fourier series that is smoother from one line to the next, each time with other random shifts. That changes the given tables of Seebeck coefficients and conductivities by 4% or less, with a coefficient's size taken as at least 86 μV/K and at most 500.", "The highest power factor is sought among the dopings of 10¹⁷ to 10²¹ per cm³ that give the coefficient the carriers' own sign, and leave the Fermi level within 0.5 eV of the gap. At 600 and 900 K it is still rising at one of those limits."]}, "run_times": {"this_property": ["r²SCAN single point, 2 runs (12 atoms): 7 s (48 k-points) and 9 s (180 k-points) on 4 vCPUs (AMD EPYC).", "r²SCAN single point with band energies, 3 runs (12 atoms, 48 k-points): from 9 s (bands at 6 k-points) to 19 s (bands at 84 k-points) on 4 vCPUs (AMD EPYC), summing to 40 s.", "r²SCAN+SOC single point with band energies, 4 runs (12 atoms, 48 k-points): from 9 s (bands at 14 k-points) to 23 s (bands at 141 k-points) on 16 vCPUs (AMD EPYC), summing to 61 s.", "r²SCAN+SOC single point with band energies, 2 runs (12 atoms, 48 k-points): 70 s (bands at 204 k-points) and 80 s (bands at 205 k-points) on 16 vCPUs (Intel Xeon).", "BoltzTraP2, band interpolation and Boltzmann transport, 3 runs (12 atoms, 8 bands): from 19 s to 45 s (both of those: 646 irreducible k-points) on 4 vCPUs (AMD EPYC), summing to 95 s.", "BoltzTraP2, band interpolation and search for valleys (12 atoms, 8 bands, 243 irreducible k-points): 7 s on 4 vCPUs (Intel Xeon).", "Together these used 67 vCPU-minutes."]}}